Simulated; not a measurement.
{"formula": "BeB12C2", "space_group": "R-3m", "property": "surface energy and band edges", "of": {"face": "(0 0 0 1)", "termination": "3 B, with C at 0.09 Å beneath it as cut"}, "method": {"name": "r²SCAN on a slab, with HSE06 for the band edges that are marked so", "program": "dft", "known_error": "Magnets with a gap are untested, and on ten faces of other crystals ionisation energies were on average 0.8 eV too low in r²SCAN and 0.4 eV off in HSE06, and up to 1.7 and 1.1 too low."}, "notes": ["The slab was started in the crystal's magnetic order, and no other was tried at the face.", "The band edges given are the crystal's own.", "Broken B–B bonds may be left dangling, and a face that rebonds can have a far lower energy and other band edges.", "The surface stress is rough: in our test on one face of a metal, it went from 0.8 to 1.9 N/m with the mesh and the thickness.", "The cut breaks 44.3 B–B (1.77 to 1.80 Å) bonds per nm², for the two new faces together.", "The slab's atoms weren't shaken in DFT, so any distortion that orders the orbitals at the face may have been missed. In our tests with a U on six faces whose ions have a choice of orbitals, shaking lowered two surface energies, by 12 and 23%.", "The slab is bare and stoichiometric. A learned potential (PET-OMat) chose its cut and starting positions, from which r²SCAN relaxed it, with its middle held. A reconstruction may have been missed.", "The remaining notes are on the crystal's structure and ground state.", "r²SCAN can choose the wrong magnetic order, or give one to a crystal that really has none."], "caution": "Some of these results are doubtful; see the notes after them.", "values": {"surface_energy_J_per_m2": null, "ionisation_energy_eV": 5.28, "electron_affinity_eV": 4.95, "ionisation_energy_hse06_eV": 5.91, "electron_affinity_hse06_eV": 5.05, "work_function_eV": 4.99, "gap_at_face_eV": 0.0, "tensile_surface_stress_averaged_over_directions_N_per_m": 2.6, "outer_atoms_move_out_from_slab_middle_A": {"B": -0.22}}, "structure": {"cell": {"a": 5.594, "c": 12.324}, "sites": [["Be", "3a", 0, 0, 0], ["B", "18h", 0.1097, 0.8903, 0.3872], ["B", "18h", 0.1612, 0.8388, 0.1422], ["C", "6c", 0, 0, 0.1349]], "relaxed_in": "r²SCAN", "starting_structure": "a calculated one from the Materials Project", "slab": {"atoms": 90, "thickness_A": 24.6, "surface_cell": {"a": 5.59, "b": 5.59, "gamma": 120.0}}}, "ground_state": {"method": "r²SCAN", "program": "dft", "energy_above_hull_meV_per_atom": 97, "magnetic_order": "antiferromagnetic"}, "notes_on_the_results": {"notes": ["Relaxed in a learned potential, the crystal would itself distort in this face's cell. That may have lowered the surface energy by up to 0.94 J/m², so it isn't given as a value. The slab's free planes may have distorted too, so its other values are less sure.", "The slab has no gap. That may be because its faces have states of their own, but also because its d or f electrons have filled other orbitals than in the crystal, so all its values are doubtful.", "HSE06 was run on a mesh that is coarse for a slab with no gap, so its band edges are less sure.", "The remaining notes are on the crystal's structure and ground state.", "In r²SCAN, a gap as narrow as this crystal's is often half the real one, or less."]}, "run_times": {"this_property": ["The learned potential PET-OMat, first guess at the structure, which DFT may not use (30 atoms): 10 s on 4 vCPUs (AMD EPYC).", "The learned potential PET-OMat, screening and relaxations of candidate slabs, 4 runs: from 1.8 min (at most 96 atoms, 1 face) to 14 min (at most 200 atoms, 6 faces) on 16 vCPUs (AMD EPYC), summing to 28 min.", "r²SCAN single point, 20 runs (spin-polarised): from 7 s (30 atoms, 180 k-points) to 16 min (150 atoms, 70 k-points, cell with vacuum) on 16 vCPUs, summing to 1.7 h.", "r²SCAN relaxation in a fixed cell, 11 runs (spin-polarised, cell with vacuum): from 12 s (60 atoms, 16 k-points, 5 steps) to 16 min (180 atoms, 21 k-points, 16 steps) on 16 vCPUs, summing to 52 min.", "HSE06 single point with band energies (30 atoms, 32 k-points, bands at 7 k-points, spin-polarised): 24 s on 16 vCPUs (AMD EPYC 9R45).", "r²SCAN single point with band energies (30 atoms, 32 k-points, bands at 1 k-point, spin-polarised): 13 s on 4 vCPUs (Intel Xeon).", "r²SCAN single point with band energies (30 atoms, 108 k-points, bands at 1 k-point, spin-polarised): 4 s on 16 vCPUs (AMD EPYC).", "HSE06 single point, 3 runs (spin-polarised, cell with vacuum): from 2.4 min (60 atoms, 9 k-points) to 22 min (120 atoms, 8 k-points) on 16 vCPUs (Intel Xeon), summing to 45 min.", "Together these used 60 vCPU-hours.", "These runs were for 4 cuts of its faces together."]}}